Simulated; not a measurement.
{"formula": "LiCuV4O12", "space_group": "C2", "property": "refractive index and optical absorption", "method": {"name": "r²SCAN by independent particles, moved to HSE06's gap, without excitons, local fields, phonons or spin–orbit coupling", "program": "dft", "known_error": "We have no test on magnets, and in our tests on 54 other crystals with direct gaps over 1.2 eV, it missed the refractive index measured below the gap by 3% on average."}, "notes": ["The onsets share the error of HSE06's gap. In our tests on nine magnetic oxides of copper, HSE06's gap was always wider than the measured one, by 1.4 eV on average.", "The remaining notes are on the crystal's structure and ground state.", "r²SCAN can choose the wrong magnetic order, or give one to a crystal that really has none."], "caution": "Some of these results are doubtful; see the notes after them.", "structure": {"cell": {"a": 9.827, "b": 8.709, "c": 5.803, "beta": 110.37}, "sites": [["Li", "2a", 0, -0.0001, 0], ["Cu", "2b", 0, 0.1694, 0.5], ["V", "4c", 0.2016, 0.4981, 0.4893], ["V", "4c", 0.2107, 0.6807, 1.0049], ["O", "4c", 0.1072, 0.167, 0.8565], ["O", "4c", 0.1171, 0.0017, 0.428], ["O", "4c", 0.133, 0.5818, 0.1972], ["O", "4c", 0.1418, 0.3174, 0.4686], ["O", "4c", 0.1481, 0.605, 0.6998], ["O", "4c", 0.16, 0.8578, 0.9965]], "relaxed_in": "r²SCAN", "starting_structure": "a calculated one from the Materials Project"}, "values": {"refractive_index_at_long_wavelengths": 2.24, "electronic_permittivity": 5.0, "refractive_index_at_589_nm": 2.53, "refractive_index_at_589_nm_by_polarisation": {"along c": 2.38, "perpendicular to the bc plane": 2.58, "along b": 2.63}, "birefringence_at_long_wavelengths": 0.153, "birefringence_at_589_nm": 0.242, "abbe_number": null, "onset_of_direct_absorption_at_1_per_μm_eV": 2.26, "onset_above_band_gap_eV": 0.18, "onset_of_direct_absorption_at_10_per_μm_eV": 2.41, "direct_absorption_at_589_nm_per_μm": 0, "efficiency_of_an_ideal_solar_cell_0.5_μm_thick_by_direct_absorption_percent": 15.6}, "ground_state": {"method": "r²SCAN", "program": "dft", "energy_above_hull_meV_per_atom": 47, "magnetic_order": "ferromagnetic", "kind_of_order_is_decided_in_this_method": false}, "notes_on_the_results": {"notes": ["Every transition is moved up by 1.17 eV, which makes the least direct gap 2.25 eV, as in HSE06. The band gap in HSE06 is 2.08 eV, and without phonons nothing is absorbed between the two.", "The transition across r²SCAN's least direct gap, at Γ, is weak: its Kane energy 2|p|²/m is 0.08 eV, as a mean over polarisations. That is summed over the 2 transitions within about 0.03 eV of the lowest. The first transition at that point whose mean Kane energy is 1 eV or more lies 2.82 eV higher.", "The polarisations' onsets lie close together: their spread, from where one reaches 1 per μm to where all do, is 0.07 eV.", "Up to 9 eV, the mean ε₂, smoothed by 0.1 eV, has peaks of 3.2 at 2.6 eV, 1.4 at 3.5 eV and 6.9 at 5.7 eV.", "The mean index rises by 0.0939 from 656 to 486 nm, for an Abbe number of 16.3, which doesn't count, since the crystal absorbs at or near those wavelengths.", "Sunlight (AM1.5G) offers 12.9 mA/cm² above the band gap of 2.08 eV, of which a film 500 nm thick on a mirror, with no reflection at its front, absorbs 9.6 by direct transitions. With only the radiative loss of a perfect absorber with that gap, a film's efficiency would be 15.6%. That is as uncertain as the absorption near the edge.", "The shift exceeds the gap that it corrects, so the strength of the absorption near the edge is uncertain. Where that absorption is strong, the index is uncertain too, even at long wavelengths. In a magnet one shift for all transitions is crude, and those within an ion's own shell, which colour many such crystals, are missing.", "The remaining notes are on the crystal's structure and ground state.", "Learned potentials relaxed some other structures of this formula and put them higher, and DFT didn't calculate them, so one may still be lower.", "The magnetic order is undecided, since the lowest states are too close to rank with confidence.", "The gap depends on the order: in r²SCAN and on the same k-points, another state, with opposed spins and no net moment, has a gap that is 0.10 eV wider.", "Without a U, the gap in r²SCAN of a compound with moments on an open d shell can be several times too narrow."]}, "run_times": {"this_property": ["HSE06 single point with band energies (18 atoms, 36 k-points, bands at 6 k-points, spin-polarised): 2.1 min on 16 vCPUs (Intel Xeon).", "r²SCAN single point with independent-particle optics (18 atoms, 216 k-points, 146 bands, k·p interpolation between the k-points, spin-polarised): 2.6 min on 16 vCPUs (Intel Xeon).", "r²SCAN single point with independent-particle optics (18 atoms, 216 k-points, 1 k-point for the optics, 44 empty bands, spin-polarised): 1.8 min on 16 vCPUs (Intel Xeon).", "Together these used 1.7 vCPU-hours."]}}